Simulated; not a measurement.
{"formula": "Mo2C", "space_group": "Pbcn", "property": "dilute substitutional solute", "of": {"solute": "Cu"}, "method": {"name": "r²SCAN supercell, relaxed in a fixed cell and corrected for its strain", "program": "dft", "known_error": "In pure non-magnetic metals, plain r²SCAN missed 22 measured heats of solution by 0.13 eV on average and up to 0.5, 32 changes of volume by 0.6 Å³ and up to 3.8, with transition metals' the worst, and 18 bindings with a vacancy by 0.07 eV and up to 0.2, and all three heats at saturation were 0.3 to 0.7 eV too high; no compound was checked."}, "notes": ["One atom of Cu took the place of one of Mo or C in a supercell of 48 atoms that repeats every 9.3 Å, and the atoms were relaxed in the fixed cell. Each of two unlike sites was calculated.", "No site between the atoms was calculated. Each relaxation kept its starting symmetry, so a lower form with less would have been missed. Zero-point motion and the entropy of vibrations are left out."], "structure": {"cell": {"a": 4.721, "b": 6.053, "c": 5.211}, "sites": [["Mo", "8d", 0.2456, 0.1223, 0.0797], ["C", "4c", 0, 0.3778, 0.25]], "relaxed_in": "r²SCAN", "starting_structure": "a calculated one from the Materials Project"}, "values": {"replaces": "Mo", "heat_of_solution_from_its_element_eV": 1.55, "chemical_potential_of_the_replaced_atom_for_that_heat_from_its_element_eV": -0.08, "heat_of_solution_at_saturation_eV": 1.55, "change_of_volume_Å3_per_solute_atom": -1.9}, "ground_state": {"method": "r²SCAN", "program": "dft", "energy_above_hull_meV_per_atom": 0, "magnetic_order": "none"}, "notes_on_the_results": {"notes": ["Its heat of solution on Mo is 1.55 eV, counted from fcc Cu (space group Fm-3m). That is for the growth of the host that favours the solute most, with a chemical potential, counted from the element at 0 K, of −0.08 eV for Mo, in equilibrium with solid MoC from the Materials Project. It would be 3.97 eV on C, in the growth that favours each. So those differences aren't site preferences. In a growth in which the host is poorest in Mo, the Cu prefers the site of Mo to that of C by 2.58 eV. In a growth in which the host is poorest in C, the Cu prefers the site of Mo to that of C by 2.34 eV. None of the compounds of Cu that were calculated would form first in that growth, so the heat at saturation is the same. The higher that is, the less dissolves.", "Relaxing moves the nearest atoms: 3 C by 0.03 Å inwards on average. By the cell's stress and the host's bulk modulus, each atom of Cu would shrink the crystal by 1.9 Å³, or 15% of a mean atom's volume. The Cu has next to no moment."]}, "run_times": {"this_property": ["Choice of a supercell: 1 s on 16 vCPUs (Intel Xeon).", "r²SCAN single point (12 atoms, 1,024 k-points): 49 s on 4 vCPUs (Intel Xeon Platinum 8259CL).", "r²SCAN single point, 6 runs: from 7 s (12 atoms, 1,024 k-points) to 3.1 min (48 atoms, 256 k-points) on 16 vCPUs (AMD EPYC), summing to 7.8 min.", "r²SCAN relaxation in a fixed cell, 4 runs (48 atoms, 3×3×3 k-mesh): from 32 s (4 steps) to 56 s (6 steps) on 16 vCPUs (AMD EPYC), summing to 3.1 min.", "Together these used 2.9 vCPU-hours.", "Its runs, timed or not, include those on the perfect crystal, but not any shared ones behind its elements' energies and its competing phases."]}}